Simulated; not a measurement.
{"formula": "UO2Cl2·H2O", "space_group": "P2_1/m", "property": "band gap", "method": {"name": "HSE06, without phonons or spin–orbit coupling, but for the values that name the coupling", "program": "dft", "known_error": ""}, "notes": ["The change that spin–orbit coupling makes to the gap is from HSE06 made self-consistent with it.", "Coordinates of k are in the reciprocal axes of the conventional cell."], "structure": {"cell": {"a": 5.359, "b": 8.633, "c": 5.882, "beta": 99.22}, "sites": [["U", "2e", 0.0642, 0.25, 0.0969], ["O", "2e", 0.3237, 0.25, 0.9499], ["O", "2e", 0.338, 0.25, 0.4729], ["O", "2e", 0.8043, 0.25, 0.243], ["H", "4f", 0.4259, 0.1609, 0.5469], ["Cl", "4f", 0.1868, 0.5522, 0.2435]], "relaxed_in": "r²SCAN+rVV10", "starting_structure": "a calculated one from the Materials Project"}, "values": {"band_gap_eV": 4.23, "gap_type": "indirect", "valence_top_at": "zone-boundary point k = (0.5, 0, 0)", "conduction_bottom_at": "Γ", "least_direct_gap_eV": 4.27, "least_direct_gap_at": "zone-boundary point k = (0.5, 0, 0)", "band_gap_with_spin_orbit_eV": 3.86, "gap_type_with_spin_orbit": "indirect, but nearly direct", "least_direct_gap_with_spin_orbit_eV": 3.87}, "ground_state": {"method": "r²SCAN+rVV10", "program": "dft", "energy_above_hull_meV_per_atom": 6, "band_gap_eV": 2.45, "band_gap_with_spin_orbit_eV": 2.02, "magnetic_order": "none"}, "notes_on_the_results": {"notes": ["A uranyl group also absorbs light from about 2.5 eV (Skrodzki et al., 2018, Sci. Rep. 8, 11629), by an excitation within the group, which a band gap leaves out."]}, "run_times": {"this_property": ["HSE06 single point with band energies, 2 runs (16 atoms): 33 s (12 k-points, bands at 2 k-points) and 1.7 min (40 k-points, bands at 6 k-points) on 16 vCPUs.", "HSE06+SOC single point with band energies (16 atoms, 12 k-points, bands at 2 k-points): 3.7 min on 16 vCPUs (Intel Xeon).", "Together these used 96 vCPU-minutes."]}}